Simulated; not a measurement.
{"formula": "La2MnZrS6", "space_group": "P2_1/c", "property": "dielectric response", "method": {"name": "r²SCAN finite displacements for the vibrations and the Born charges, by forces and Berry phases, and HSE06 perturbation theory for the electronic permittivity, at 0 K, in its magnetic order and averaged over that order's domains", "program": "dft", "known_error": "In our tests of this method on magnetic insulators in which HSE06 gave a value, most of them with a U, the electronic permittivity was typically 5% from the measured one (12 crystals, whose mean errors reached 10%), and the static one typically 7% (15, many measured at room temperature, whose mean errors reached 21%)."}, "notes": ["Perturbation theory here doesn't take r²SCAN with spin, so the electronic permittivity is HSE06's, on the same structure.", "The indices and the reflectance, at normal incidence, hold well below the gap and above the vibrations, and the polarisability is by Clausius and Mossotti's relation. A single permittivity is a mean over directions, and the single index and the reflectance follow from the mean electronic permittivity. The principal indices are listed lowest first, and the birefringence is their spread.", "Tensors have x along a and y in the plane of a and b, and a Born tensor is that of the atom at its site's listed position, with a row for each direction of the field. An element's sites are numbered in the structure's order.", "The listed frequencies are harmonic, at Γ and transverse, with each degenerate set given once. Stability away from Γ wasn't calculated.", "The remaining notes are on the crystal's structure and ground state.", "r²SCAN can choose the wrong magnetic order, or give one to a crystal that really has none."], "caution": "Some of these results are doubtful; see the notes after them.", "structure": {"cell": {"a": 6.564, "b": 7.227, "c": 11.515, "beta": 123.81}, "sites": [["La", "4e", 0.2122, 0.0958, 0.7467], ["Mn", "2a", 0, 0, 0], ["Zr", "2d", 0.5, 0, 0.5], ["S", "4e", 0.1252, 0.1863, 0.4435], ["S", "4e", 0.2632, 0.6914, 0.4418], ["S", "4e", 0.3657, 0.0314, 0.2472]], "relaxed_in": "r²SCAN", "starting_structure": "a calculated one from the Alexandria database"}, "values": {"static_permittivity": 26.0, "electronic_permittivity": 7.2, "ionic_permittivity": 18.8, "refractive_index": 2.68, "principal_refractive_indices": [2.632, 2.686, 2.729], "birefringence": 0.096, "reflectance_below_the_gap": 0.209, "electronic_polarisability_Å3_per_formula_unit": 36.5, "static_permittivity_tensor": [[26.7, 0, 1.0], [0, 28.3, 0], [1.0, 0, 23.1]], "electronic_permittivity_tensor": [[7.0, 0, 0.12], [0, 7.45, 0], [0.12, 0, 7.15]], "born_charges_e": [{"site": "La", "mean": 4.27, "tensor": [[4.28, 0.26, 0.18], [0.16, 4.5, 0.13], [-0.03, 0.36, 4.02]]}, {"site": "Mn", "mean": 2.88, "tensor": [[2.68, 0.28, -0.26], [-0.31, 3.1, 0.08], [0.37, 0.08, 2.87]]}, {"site": "Zr", "mean": 5.97, "tensor": [[5.66, 0.64, 0.32], [0.13, 6.3, -0.25], [0.01, 0.09, 5.96]]}, {"site": "S1", "mean": -2.83, "tensor": [[-3.09, 0.5, -0.01], [0.54, -3.01, 0.12], [-0.07, 0.02, -2.38]]}, {"site": "S2", "mean": -2.97, "tensor": [[-2.64, -0.72, -0.5], [-0.68, -3.87, -0.52], [-0.45, -0.45, -2.39]]}, {"site": "S3", "mean": -2.9, "tensor": [[-2.72, 0.48, 0.3], [0.7, -2.32, 0.2], [0.36, 0.23, -3.66]]}], "infrared_active_frequencies_cm-1": [51, 73, 75, 80, 91, 100, 101, 103, 106, 126, 133, 144, 147, 162, 163, 170, 176, 180, 180, 191, 200, 202, 210, 216, 238, 251, 268, 271, 279, 289, 291, 301, 302], "permittivity_that_each_adds": [0.29, 0.02, 0.03, 0.07, 0.0, 0.17, 1.09, 0.02, 0.68, 4.43, 0.11, 1.62, 2.17, 0.5, 0.39, 0.29, 0.36, 0.04, 0.41, 1.54, 0.44, 1.4, 0.69, 0.24, 0.46, 0.22, 0.11, 0.04, 0.15, 0.08, 0.28, 0.51, 0.0], "other_optical_frequencies_cm-1": [73, 81, 86, 96, 97, 116, 153, 157, 167, 171, 178, 185, 204, 215, 236, 244, 247, 262, 267, 270, 282, 323, 345, 356], "highest_polar_longitudinal_frequency_cm-1": 363}, "ground_state": {"method": "r²SCAN", "program": "dft", "energy_above_hull_meV_per_atom": 15, "magnetic_order": "antiferromagnetic"}, "notes_on_the_results": {"notes": ["Of the 18.8 that the ions add to the mean permittivity, 4.43 comes from the vibration at 126 cm⁻¹ (kinetic energy 44% S, 32% Mn, 14% La and 10% Zr), 2.17 from that at 147 cm⁻¹ (64% S and 23% Mn) and 1.62 from that at 144 cm⁻¹ (58% S, 21% Zr and 17% La). The lowest vibration that adds 0.1 or more is at 51 cm⁻¹ (48% La, 22% S and 21% Zr), and adds 0.29. The polar vibrations' mean frequency, weighted by what each adds and taken over inverse squares, is 138 cm⁻¹.", "The lowest optical vibration's kinetic energy is 48% La, 22% S and 21% Zr, and the highest one's 100% S.", "Where the gap without exact exchange is narrow or closed, as it is here, HSE06's electronic permittivity can be far off.", "The structure's symmetry forbids piezoelectricity.", "For comparison, the crystal was relaxed again and calculated wholly in PBEsol, with a U of 3.9 eV on Mn. Its volume there is 3.2% smaller. Its gap on the k-mesh is then 1.45 eV. That gives a mean electronic permittivity of 9.07 and a static one of 27.0, with the lowest vibration at 51 cm⁻¹. That relaxation, and any run in PBEsol with phonons or Berry phases, count in this record's times, but not in its values.", "The remaining notes are on the crystal's structure and ground state.", "Without a U, the gap in r²SCAN of a compound with moments on an open d shell can be several times too narrow."]}, "run_times": {"this_property": ["r²SCAN finite-difference Γ-point phonons with their ground state (40 atoms, 16 k-points, spin-polarised): 37 min on 16 vCPUs (AMD EPYC).", "r²SCAN single point with Berry-phase polarisation, 61 runs (40 atoms, 45 k-points, spin-polarised): 59 s to 4.1 min each on 16 vCPUs, summing to 2.5 h.", "HSE06 single point (40 atoms, 9 k-points, spin-polarised): 2.7 min on 16 vCPUs (Intel Xeon).", "HSE06 DFPT permittivity and Born charges with their ground state (40 atoms, 9 k-points, further k-points of its own for the field's response, spin-polarised): 41 min on 32 vCPUs (Intel Xeon).", "PBEsol+U single point, 2 runs (40 atoms, spin-polarised): 16 s (12 k-points) and 39 s (48 k-points) on 16 vCPUs (AMD EPYC).", "PBEsol+U relaxation (40 atoms, 12 k-points, spin-polarised, 5 steps): 33 s on 16 vCPUs (AMD EPYC).", "PBEsol+U single point with band energies, 3 runs (40 atoms, 48 k-points, spin-polarised): from 66 s (bands at 17 k-points) to 2.2 min (bands at 103 k-points) on 16 vCPUs (AMD EPYC), summing to 5.0 min.", "PBEsol+U DFPT Γ-point phonons, permittivity and Born charges with their ground state (40 atoms, 24 k-points, further k-points of its own for the field's response, spin-polarised): 52 min on 16 vCPUs (Intel Xeon).", "Together these used 88 vCPU-hours."]}}